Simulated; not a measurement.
{"film": "amorphous In–Ga–Zn oxide (In:Ga:Zn = 3:2:1)", "defect": "one added H", "method": "Plane-wave PAW DFT in VASP 6.6.1, with the potentials In_d, Ga_d_GW, Zn, O and H, at 450 eV, in a periodic amorphous cell of about 72 metal atoms, made self-consistent at the one k-point (¼, ¼, ¼). Each run begins with a rough one in PBEsol, which in a charged cell gives a BRMIX warning, as it starts from neutral atoms. Every run is a single point at a structure that r²SCAN relaxed in our DFT code, in a cell that a learned potential had quenched. A defect's structure is a minimum from a search about one site. It needn't be the lowest there, nor its charge the stable one. The cell has one defect for about 100 O, and a uniform background cancels any charge. Its O are matched to the perfect film's by the least movement, which also names any vacant site, and a distance from the defect is from the nearest of that site and its H. r²SCAN and LAK are meta-GGAs, and HSE06 is a screened hybrid. A quadrupole coupling, as NMR sees it, is C_Q = eQV_zz/h, where V_zz is the largest principal value in size of the electric field gradient at the nucleus, with the atoms at rest and no spin. η is that tensor's asymmetry, from 0 to 1, and near 1 the sign of C_Q means little. Q is 2.85783 for ²H, −25.58 for ¹⁷O, 772 for ¹¹⁵In, 107 for ⁷¹Ga and 122 for ⁶⁷Zn, in mb (Pyykkö, Mol. Phys. 116, 1328, 2018), the last good to 8%. The cores are frozen, so their polarisation is left out. The atoms described are any H, any hydroxyl's O, the nearest metal to any H on metal and, where electrons are trapped, the nearby metal or pair of metals whose spheres gain most s electrons in r²SCAN. Beside an H, those must also match the metals that hold the electrons in our DFT code. If that leaves no O or no metal, the most changed one is added, which is that within 4 Å whose 1s level the defect moves most, up or down. In, Ga and Zn count as bonded to O within 2.65, 2.35 and 2.5 Å, and to H within 2.45, 2.2 and 2.25, and H to O within 1.3. Sites with no such form, which can be most of them, give no value. Two sites that lead to one form count once, and a quantity is over those that have it in all its methods.", "film's_making": "The film is modelled by 8 cubic, periodic and stoichiometric cells of 174 atoms, with no surface and no hydrogen of their own. A learned potential cooled each from a melt, at 10 K/ps from 1,900 to 700 K, at no pressure. r²SCAN relaxed the cells to zero pressure, though a cube keeps a shear stress of about 1 GPa, and aged them: it put a vacancy (neutral, and +2) or a proton at each O, or a hydride beside each metal atom, relaxed, undid that and relaxed again, and kept any form that was over 0.04 eV lower with no O–O or metal–metal bond. A wider search can still find lower ones. A sputtered or ALD film isn't made so, and its structure may differ.", "known_errors": "Against PySCF's r²SCAN with all electrons in 11 small molecules, the gradients at In, Ga and Zn were on average 10 to 12% too small with the usual potentials, and 2 to 4% with semicore ones, which free the next s and p shells. With either they were about 4% too small at O, and 3% too large at H. In four cells of amorphous InGaZnO₄, semicore potentials raised In's by 10%, Ga's by 9% and Zn's by 4%. No value here is corrected for that. In five defects' cells with the usual potentials, a cutoff of 600 eV or four k-points moved an element's in r²SCAN by under 1% on average. No larger cell was tried, and no second code has repeated a film.", "lab_check": "Against seven measured couplings of Zn, Ga and O in crystalline oxides and hydroxides, r²SCAN's median miss was 20%, which misses our bar of 15%, LAK's 20% and HSE06's 18%. r²SCAN's were 20 to 26% too small at three Ga, 43% at the one Zn, and up to 17% too large at three O. With semicore potentials, which we tried afterwards, its median miss was 18%. We found none at In or H, or in a film.", "summary_of": "Quadrupole couplings", "density_g/cm³": 6.15, "cells": 8, "the size of ²H's C_Q at a hydroxyl's H at charge +1, in MHz": {"values": 32, "how_many_of_those_are_of_a_form_that": {"leaves a lasting rearrangement of the film": 4, "lies over another that a wider search found at its site": 1}, "mean": {"r²SCAN": 0.233, "LAK": 0.232, "HSE06": 0.234}, "standard_deviation": {"r²SCAN": 0.039, "LAK": 0.04, "HSE06": 0.039}, "least": {"r²SCAN": 0.137, "LAK": 0.131, "HSE06": 0.136}, "most": {"r²SCAN": 0.29, "LAK": 0.29, "HSE06": 0.291}, "mean_by_the_atom's_neighbours,_or_for_a_hydroxyl's_H_by_its_O's": {"GaZn (3 values)": {"r²SCAN": 0.255, "LAK": 0.254, "HSE06": 0.256}, "In2 (4 values)": {"r²SCAN": 0.234, "LAK": 0.233, "HSE06": 0.235}, "In2Ga (8 values)": {"r²SCAN": 0.233, "LAK": 0.232, "HSE06": 0.234}, "In2Zn (4 values)": {"r²SCAN": 0.244, "LAK": 0.243, "HSE06": 0.246}, "InGa (5 values)": {"r²SCAN": 0.197, "LAK": 0.195, "HSE06": 0.197}}}, "the size of ²H's C_Q at a hydroxyl's H at charge −1 (with two electrons trapped on metals), in MHz": {"values": 32, "how_many_of_those_are_of_a_form_that": {"is of a sort that in HSE06 is almost never as stable as charge +1, except in Ga-rich films with no In": 32, "leaves a lasting rearrangement of the film": 13, "is shallow in r²SCAN, and may ionise in a larger cell": 21, "lies over another that a wider search found at its site": 13, "relaxes to another structure in HSE06": 1}, "mean": {"r²SCAN": 0.237, "LAK": 0.236, "HSE06": 0.239}, "standard_deviation": {"r²SCAN": 0.049, "LAK": 0.051, "HSE06": 0.05}, "least": {"r²SCAN": 0.139, "LAK": 0.133, "HSE06": 0.138}, "most": {"r²SCAN": 0.302, "LAK": 0.303, "HSE06": 0.304}, "mean_by_the_atom's_neighbours,_or_for_a_hydroxyl's_H_by_its_O's": {"In2Ga (9 values)": {"r²SCAN": 0.219, "LAK": 0.217, "HSE06": 0.22}, "In2Zn (3 values)": {"r²SCAN": 0.269, "LAK": 0.269, "HSE06": 0.272}, "In3 (3 values)": {"r²SCAN": 0.257, "LAK": 0.257, "HSE06": 0.259}, "InGa (6 values)": {"r²SCAN": 0.25, "LAK": 0.249, "HSE06": 0.251}, "InGaZn (3 values)": {"r²SCAN": 0.244, "LAK": 0.242, "HSE06": 0.245}}}, "the size of ²H's C_Q at an H on metal at charge −1, in MHz": {"values": 32, "how_many_of_those_are_of_a_form_that": {"lies over another that a wider search found at its site": 1, "is of a sort that usually isn't the lowest at this charge": 32, "leaves a lasting rearrangement of the film": 9, "relaxes to another structure in HSE06": 1}, "mean": {"r²SCAN": 0.059, "LAK": 0.062, "HSE06": 0.061}, "standard_deviation": {"r²SCAN": 0.014, "LAK": 0.015, "HSE06": 0.014}, "least": {"r²SCAN": 0.037, "LAK": 0.038, "HSE06": 0.038}, "most": {"r²SCAN": 0.087, "LAK": 0.091, "HSE06": 0.088}, "mean_by_the_atom's_neighbours,_or_for_a_hydroxyl's_H_by_its_O's": {"In (3 values)": {"r²SCAN": 0.053, "LAK": 0.055, "HSE06": 0.053}, "In2 (10 values)": {"r²SCAN": 0.056, "LAK": 0.058, "HSE06": 0.058}, "InGa (4 values)": {"r²SCAN": 0.063, "LAK": 0.066, "HSE06": 0.065}, "InZn (7 values)": {"r²SCAN": 0.062, "LAK": 0.064, "HSE06": 0.064}}}, "the size of ¹¹⁵In's C_Q at a metal with a share of the trapped electrons at charge −1 (with two electrons trapped on metals), in MHz": {"values": 45, "how_many_of_those_are_of_a_form_that": {"is of a sort that in HSE06 is almost never as stable as charge +1, except in Ga-rich films with no In": 45, "leaves a lasting rearrangement of the film": 22, "is shallow in r²SCAN, and may ionise in a larger cell": 28, "lies over another that a wider search found at its site": 18}, "mean": {"r²SCAN": 251, "LAK": 259, "HSE06": 267}, "standard_deviation": {"r²SCAN": 84, "LAK": 85, "HSE06": 88}, "least": {"r²SCAN": 95, "LAK": 103, "HSE06": 103}, "most": {"r²SCAN": 455, "LAK": 454, "HSE06": 475}, "mean_by_the_atom's_neighbours,_or_for_a_hydroxyl's_H_by_its_O's": {"3 O (10 values)": {"r²SCAN": 284, "LAK": 296, "HSE06": 303}, "4 O (22 values)": {"r²SCAN": 263, "LAK": 271, "HSE06": 280}, "5 O (11 values)": {"r²SCAN": 205, "LAK": 211, "HSE06": 217}}}, "the size of ¹¹⁵In's C_Q at the most changed metal within 4 Å at charge +1, in MHz": {"values": 12, "how_many_of_those_are_of_a_form_that": {"leaves a lasting rearrangement of the film": 2}, "mean": {"r²SCAN": 257, "LAK": 254, "HSE06": 269}, "standard_deviation": {"r²SCAN": 94, "LAK": 93, "HSE06": 100}, "least": {"r²SCAN": 108, "LAK": 106, "HSE06": 112}, "most": {"r²SCAN": 408, "LAK": 403, "HSE06": 431}}, "the size of ¹¹⁵In's C_Q at the nearest metal to an H on metal at charge −1, in MHz": {"values": 16, "how_many_of_those_are_of_a_form_that": {"is of a sort that usually isn't the lowest at this charge": 16, "relaxes to another structure in HSE06": 1, "leaves a lasting rearrangement of the film": 4}, "mean": {"r²SCAN": 279, "LAK": 278, "HSE06": 292}, "standard_deviation": {"r²SCAN": 98, "LAK": 96, "HSE06": 103}, "least": {"r²SCAN": 175, "LAK": 179, "HSE06": 181}, "most": {"r²SCAN": 476, "LAK": 468, "HSE06": 496}, "mean_by_the_atom's_neighbours,_or_for_a_hydroxyl's_H_by_its_O's": {"4 O and 1 H (5 values)": {"r²SCAN": 311, "LAK": 308, "HSE06": 326}, "5 O and 1 H (10 values)": {"r²SCAN": 273, "LAK": 273, "HSE06": 286}}}, "the size of ¹⁷O's C_Q at a hydroxyl's O at charge +1, in MHz": {"values": 32, "how_many_of_those_are_of_a_form_that": {"leaves a lasting rearrangement of the film": 4, "lies over another that a wider search found at its site": 1}, "mean": {"r²SCAN": 5.46, "LAK": 5.61, "HSE06": 5.52}, "standard_deviation": {"r²SCAN": 0.75, "LAK": 0.69, "HSE06": 0.78}, "least": {"r²SCAN": 4.21, "LAK": 4.48, "HSE06": 4.19}, "most": {"r²SCAN": 7.07, "LAK": 6.95, "HSE06": 7.24}, "mean_by_the_atom's_neighbours,_or_for_a_hydroxyl's_H_by_its_O's": {"GaZn (3 values)": {"r²SCAN": 6.35, "LAK": 6.42, "HSE06": 6.42}, "In2 (4 values)": {"r²SCAN": 5.48, "LAK": 5.56, "HSE06": 5.58}, "In2Ga (8 values)": {"r²SCAN": 5.19, "LAK": 5.47, "HSE06": 5.18}, "In2Zn (4 values)": {"r²SCAN": 5.13, "LAK": 5.42, "HSE06": 5.16}, "InGa (5 values)": {"r²SCAN": 5.85, "LAK": 5.65, "HSE06": 6.03}}}, "the size of ¹⁷O's C_Q at a hydroxyl's O at charge −1 (with two electrons trapped on metals), in MHz": {"values": 32, "how_many_of_those_are_of_a_form_that": {"is of a sort that in HSE06 is almost never as stable as charge +1, except in Ga-rich films with no In": 32, "leaves a lasting rearrangement of the film": 13, "is shallow in r²SCAN, and may ionise in a larger cell": 21, "lies over another that a wider search found at its site": 13, "relaxes to another structure in HSE06": 1}, "mean": {"r²SCAN": 5.5, "LAK": 5.72, "HSE06": 5.54}, "standard_deviation": {"r²SCAN": 0.99, "LAK": 1.01, "HSE06": 0.99}, "least": {"r²SCAN": 3.32, "LAK": 3.68, "HSE06": 3.3}, "most": {"r²SCAN": 7.07, "LAK": 7.46, "HSE06": 7.15}, "mean_by_the_atom's_neighbours,_or_for_a_hydroxyl's_H_by_its_O's": {"In2Ga (9 values)": {"r²SCAN": 5.33, "LAK": 5.56, "HSE06": 5.34}, "In2Zn (3 values)": {"r²SCAN": 5.67, "LAK": 6.04, "HSE06": 5.65}, "In3 (3 values)": {"r²SCAN": 5.39, "LAK": 5.78, "HSE06": 5.36}, "InGa (6 values)": {"r²SCAN": 6.13, "LAK": 6.17, "HSE06": 6.22}, "InGaZn (3 values)": {"r²SCAN": 5.5, "LAK": 5.71, "HSE06": 5.54}}}, "the size of ¹⁷O's C_Q at the most changed O within 4 Å at charge −1, in MHz": {"values": 32, "how_many_of_those_are_of_a_form_that": {"lies over another that a wider search found at its site": 1, "is of a sort that usually isn't the lowest at this charge": 32, "leaves a lasting rearrangement of the film": 9, "relaxes to another structure in HSE06": 1}, "mean": {"r²SCAN": 3.48, "LAK": 3.27, "HSE06": 3.63}, "standard_deviation": {"r²SCAN": 1.51, "LAK": 1.4, "HSE06": 1.56}, "least": {"r²SCAN": 1.27, "LAK": 1.23, "HSE06": 1.29}, "most": {"r²SCAN": 6.87, "LAK": 6.52, "HSE06": 7.07}, "mean_by_the_atom's_neighbours,_or_for_a_hydroxyl's_H_by_its_O's": {"In2Ga (7 values)": {"r²SCAN": 5.12, "LAK": 4.78, "HSE06": 5.34}, "In2Ga2 (5 values)": {"r²SCAN": 2.73, "LAK": 2.59, "HSE06": 2.82}, "In3Zn (6 values)": {"r²SCAN": 2.19, "LAK": 2.05, "HSE06": 2.31}}}, "the size of ⁶⁷Zn's C_Q at the most changed metal within 4 Å at charge +1, in MHz": {"values": 4, "how_many_of_those_are_of_a_form_that": {"leaves a lasting rearrangement of the film": 1}, "mean": {"r²SCAN": 33.6, "LAK": 34.1, "HSE06": 34.1}, "standard_deviation": {"r²SCAN": 20.0, "LAK": 20.4, "HSE06": 19.8}, "least": {"r²SCAN": 11.5, "LAK": 11.6, "HSE06": 11.9}, "most": {"r²SCAN": 53.7, "LAK": 54.7, "HSE06": 53.7}}, "the size of ⁶⁷Zn's C_Q at the nearest metal to an H on metal at charge −1, in MHz": {"values": 7, "how_many_of_those_are_of_a_form_that": {"lies over another that a wider search found at its site": 1, "is of a sort that usually isn't the lowest at this charge": 7, "leaves a lasting rearrangement of the film": 2}, "mean": {"r²SCAN": 15.4, "LAK": 15.7, "HSE06": 15.8}, "standard_deviation": {"r²SCAN": 7.8, "LAK": 7.8, "HSE06": 8.0}, "least": {"r²SCAN": 6.0, "LAK": 6.2, "HSE06": 6.3}, "most": {"r²SCAN": 25.4, "LAK": 25.8, "HSE06": 26.3}}, "the size of ⁷¹Ga's C_Q at a metal with a share of the trapped electrons at charge −1 (with two electrons trapped on metals), in MHz": {"values": 5, "how_many_of_those_are_of_a_form_that": {"is shallow in r²SCAN, and may ionise in a larger cell": 4, "lies over another that a wider search found at its site": 3, "is of a sort that in HSE06 is almost never as stable as charge +1, except in Ga-rich films with no In": 5, "relaxes to another structure in HSE06": 1, "leaves a lasting rearrangement of the film": 2}, "mean": {"r²SCAN": 18.5, "LAK": 19.3, "HSE06": 19.4}, "standard_deviation": {"r²SCAN": 6.1, "LAK": 6.2, "HSE06": 6.3}, "least": {"r²SCAN": 8.6, "LAK": 10.1, "HSE06": 9.5}, "most": {"r²SCAN": 23.9, "LAK": 24.8, "HSE06": 25.3}}, "the size of ⁷¹Ga's C_Q at the most changed metal within 4 Å at charge +1, in MHz": {"values": 16, "how_many_of_those_are_of_a_form_that": {"leaves a lasting rearrangement of the film": 1, "lies over another that a wider search found at its site": 1}, "mean": {"r²SCAN": 19.2, "LAK": 19.3, "HSE06": 20.0}, "standard_deviation": {"r²SCAN": 5.2, "LAK": 5.3, "HSE06": 5.5}, "least": {"r²SCAN": 12.3, "LAK": 12.4, "HSE06": 12.7}, "most": {"r²SCAN": 28.8, "LAK": 28.8, "HSE06": 30.1}, "mean_by_the_atom's_neighbours,_or_for_a_hydroxyl's_H_by_its_O's": {"4 O (12 values)": {"r²SCAN": 19.7, "LAK": 19.7, "HSE06": 20.4}, "5 O (4 values)": {"r²SCAN": 17.9, "LAK": 18.1, "HSE06": 18.5}}}, "the size of ⁷¹Ga's C_Q at the nearest metal to an H on metal at charge −1, in MHz": {"values": 9, "how_many_of_those_are_of_a_form_that": {"leaves a lasting rearrangement of the film": 3, "is of a sort that usually isn't the lowest at this charge": 9}, "mean": {"r²SCAN": 21.1, "LAK": 21.2, "HSE06": 21.7}, "standard_deviation": {"r²SCAN": 5.8, "LAK": 5.8, "HSE06": 6.0}, "least": {"r²SCAN": 12.0, "LAK": 11.9, "HSE06": 12.1}, "most": {"r²SCAN": 29.9, "LAK": 29.7, "HSE06": 30.7}, "mean_by_the_atom's_neighbours,_or_for_a_hydroxyl's_H_by_its_O's": {"3 O and 1 H (3 values)": {"r²SCAN": 20.4, "LAK": 20.4, "HSE06": 21.0}, "4 O and 1 H (4 values)": {"r²SCAN": 19.7, "LAK": 19.8, "HSE06": 20.2}}}}